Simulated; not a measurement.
{"formula": "Ag3Te2Cl", "space_group": "P-1", "property": "relaxed structure and formation energy", "method": {"name": "r²SCAN+rVV10", "program": "dft"}, "notes": ["A learned potential took the relaxation's first steps, and DFT finished it. No distortion of lower symmetry was looked for, except any that an order of spins or orbitals brings, so the crystal may be unstable against one.", "The values with spin–orbit coupling rest on a further run, with no atom moved. All the others leave it out.", "The hull is built from a list of measured and predicted phases of these elements, in the same method. Most of those were relaxed by a learned potential and then loosely by DFT, which in a few left the potential's cell as it was.", "In our tests the cohesive energies of 22 transition metals missed by 0.4 eV per atom on average, and a compound carries its elements' errors in proportion.", "A label such as Ag1 counts that element's sites, in the structure's order.", "The formation energy is relative to fcc Ag, trigonal Te and Cl₂ molecules.", "Our list of phases has no other structure of this formula, so none was compared.", "r²SCAN+rVV10 puts Cu's and Ag's filled d levels too high, so such a compound's gap is typically 0.6 to 1.1 eV too narrow, and can close."], "caution": "Some of these results are doubtful; see the notes after them.", "values": {"formation_energy_eV_per_atom": -0.215, "energy_above_hull_meV_per_atom": 60, "cohesive_energy_eV_per_atom": 2.85, "band_gap_eV": 0.16, "gap_is_direct": false, "least_direct_gap_eV": 0.5, "density_g_per_cm3": 6.71, "volume_Å3_per_atom": 25.34, "magnetic_order": "none", "formation_energy_with_spin_orbit_eV_per_atom": -0.21, "band_gap_with_spin_orbit_eV": 0.17, "least_direct_gap_with_spin_orbit_eV": 0.49, "dimensions_of_bonding": 3, "is_polar": false, "nearest_neighbours_Å": {"Ag–Cl": 2.57, "Ag–Te": 2.7}, "neighbours": {"Ag1": "2 Cl at 2.71 and 3.06 Å, 3 Te (1 at 2.79, 1 at 2.80 and 1 at 3.02 Å) and 1 Ag at 2.92 Å [1 more Te at 3.70 Å]", "Ag2": "3 Te (1 at 2.70, 1 at 2.81 and 1 at 2.94 Å), 1 Cl at 2.74 Å and 2 Ag at 2.77 and 2.98 Å [AgTe₃Cl, with angles of 77 to 122°]", "Ag3": "2 Cl at 2.57 and 2.87 Å, 3 Te (1 at 2.71, 1 at 3.31 and 1 at 3.32 Å) and 2 Ag at 2.92 and 2.98 Å [1 more Te at 3.91 Å]", "Te1": "4 Ag (3 at 2.70 to 2.80 and 1 at 3.32 Å) and 1 Te at 2.82 Å", "Te2": "5 Ag at 2.79 to 3.31 Å and 1 Te at 2.82 Å", "Cl": "5 Ag at 2.57 to 3.06 Å"}, "lowest_mixture_of_other_formulas": [{"formula": "Ag5Te2Cl", "space_group": "Pnma", "share_of_atoms": 0.667, "formation_energy_eV_per_atom": -0.244, "structure_is_from": "the Materials Project"}, {"formula": "AgCl", "space_group": "Fm-3m", "share_of_atoms": 0.167, "formation_energy_eV_per_atom": -0.673, "structure_is_from": "the Materials Project"}, {"formula": "Te", "share_of_atoms": 0.167}], "energy_above_that_mixture_meV_per_atom": 60}, "structure": {"cell": {"a": 6.4, "b": 6.71, "c": 8.278, "alpha": 113.52, "beta": 107.19, "gamma": 94.03}, "sites": [["Ag", "2i", 0.0626, 0.2002, 0.3046], ["Ag", "2i", 0.3654, 0.5785, 0.1052], ["Ag", "2i", 0.3947, 0.9503, 0.7297], ["Te", "2i", 0.1927, 0.8345, 0.3576], ["Te", "2i", 0.1851, 0.4805, 0.7223], ["Cl", "2i", 0.2872, 0.1507, 0.0641]], "relaxed_in": "r²SCAN+rVV10", "before_relaxation": {"source": "a calculated one from the Alexandria database", "space_group": "P-1", "cell": {"a": 6.495, "b": 6.711, "c": 8.701, "alpha": 112.24, "beta": 109.05, "gamma": 91.59}, "sites": [["Ag", "2i", 0.0186, 0.1838, 0.2825], ["Ag", "2i", 0.353, 0.5859, 0.0906], ["Ag", "2i", 0.4123, 0.8765, 0.6703], ["Te", "2i", 0.1764, 0.8252, 0.337], ["Te", "2i", 0.1952, 0.4687, 0.7204], ["Cl", "2i", 0.2873, 0.1641, 0.0892]]}}, "notes_on_the_results": {"notes": ["With a gap as narrow as this crystal's, r²SCAN+rVV10 can put the wrong valley lowest, as it does in Ge.", "The crystal's relaxation moved far from the starting structure.", "Through its 3 Te and 2 Cl, Ag1 shares edges with 4 Ag, and corners with 11 Ag (Ag–Cl/Te–Ag 96 to 158°). Through its 3 Te and 1 Cl, Ag2 shares edges with 2 Ag, and corners with 11 Ag (Ag–Te/Cl–Ag 58 to 156°). Through its 3 Te and 2 Cl, Ag3 shares edges with 5 Ag, and corners with 8 Ag (Ag–Te/Cl–Ag 58 to 158°).", "No moments survive from a start with parallel spins.", "The band gap is indirect, from the zone-boundary point k = (0.5, 0, 0) to a point near k = (0.27, 0.21, −0.1). At their nearest, the two edges' k-points lie 0.30 Å⁻¹ apart. The least direct gap lies at a point near k = (0.35, 0.18, −0.1). Here k is in the reciprocal axes of the conventional cell."], "on_the_method": {"known_error": "On compounds with a large volume per atom in our tests, it missed measured formation enthalpies by 0.06 eV per atom and volumes by 1.7% on average. Its competing phases and elements may have used any of our builds. Put on one zero, their energies agreed within 0.13 meV per atom in nine of ten, but about one magnetic run in fifty ended in another state."}}, "run_times": {"relaxation_and_ground_state": ["The learned potential PET-MAD, first guess at the structure, which DFT may not use (12 atoms): 14 s on 4 vCPUs (AMD EPYC).", "r²SCAN+rVV10 single point, 3 runs (12 atoms): from 15 s (36 k-points, spin-polarised) to 20 s (192 k-points) on 16 vCPUs (Intel Xeon), summing to 54 s.", "r²SCAN+rVV10 single point (12 atoms, 45 k-points): 16 s on 4 vCPUs (Intel Xeon).", "r²SCAN+rVV10 relaxation (12 atoms, 72 k-points, 11 steps): 43 s on 16 vCPUs (Intel Xeon).", "r²SCAN+rVV10 single point with band energies, 5 runs (12 atoms, 96 k-points): from 13 s (bands at 30 k-points) to 24 s (bands at 198 k-points) on 16 vCPUs (Intel Xeon), summing to 79 s.", "r²SCAN+rVV10+SOC single point with band energies (12 atoms, 45 k-points, bands at 16 k-points): 28 s on 16 vCPUs (Intel Xeon).", "Together these used 56 vCPU-minutes."]}}